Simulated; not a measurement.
{"formula": "ZnPdTeO6", "space_group": "P-31c", "property": "spin–orbit splittings at the band edges", "method": {"name": "r²SCAN with spin–orbit coupling", "program": "dft", "known_error": "In our tests on 11 semiconductors with no atom heavier than tellurium, r²SCAN's split-off energies were typically 5% under the measured ones (in Carrier and Wei, arXiv:cond-mat/0403409), while its gaps are usually too narrow, and its spin splittings have had only one test against measurement (Sakano et al., arXiv:1205.3005)."}, "notes": ["The bands, and so the gap, were made self-consistent with spin–orbit coupling, with no atom moved.", "The crystal has an inversion, which with time reversal keeps every level twofold, so no band's spins are split.", "Coordinates of k are in the reciprocal axes of the conventional cell.", "The remaining notes are on the crystal's structure and ground state.", "The gap of an oxide of Zn, Cd, In or tetravalent Sn in r²SCAN is often half the real one."], "values": {"r²SCAN_gap_without_the_coupling_eV": 1.9, "r²SCAN_gap_with_the_coupling_eV": 1.91, "valence_top_at": "near k = (0.54, −0.25, 0.42)", "conduction_bottom_at": "near k = (0.21, 0.21, 0.46)", "valence_spin_splitting_meV": 0, "valence_spin_splitting_coefficient_α_eV_Å": 0, "conduction_spin_splitting_meV": 0, "conduction_spin_splitting_coefficient_α_eV_Å": 0}, "structure": {"cell": {"a": 5.09, "c": 8.953}, "sites": [["Zn", "2b", 0, 0, 0], ["Pd", "2c", "1/3", "2/3", 0.25], ["Te", "2d", "2/3", "1/3", 0.25], ["O", "12i", 0.0083, 0.3547, 0.6316]], "relaxed_in": "r²SCAN", "starting_structure": "a calculated one from the Alexandria database"}, "ground_state": {"method": "r²SCAN", "program": "dft", "energy_above_hull_meV_per_atom": 0, "magnetic_order": "none"}, "notes_on_the_results": {"notes": ["Without the coupling, neither edge is a threefold level that lies clear of the other bands, so no split-off energy is given."]}, "run_times": {"this_property": ["r²SCAN+SOC single point with band energies (18 atoms, 48 k-points, with a search for the band edges over many further k-points): 14 s on 16 vCPUs (AMD EPYC)."]}}